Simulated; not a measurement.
{"formula": "PbFeBrCl4", "space_group": "P-1", "property": "electric field gradients and quadrupole couplings", "method": {"name": "r²SCAN+U+rVV10 (U = 2.5 eV on Fe)", "program": "dft", "known_error": "In our tests on 74 crystals, none a known magnet or with a U, 83 quadrupole couplings lay typically 10% from the measured ones, but small ones can be far off, and in four salts with nearly degenerate d orbitals Fe's Mössbauer splittings were mostly 1.6 to 3 times too large."}, "notes": ["The gradients are for atoms at rest. Vzz is the tensor's principal value of largest size. A coupling is the size of eQVzz/h, for the isotope's tabulated quadrupole moment Q (Stone, IAEA, INDC(NDS)-0833, 2021). A site's number counts its element's sites in the structure's order.", "Spin–orbit coupling is left out, which can move the gradients at and beside Pb. In our tests it moved some heavy elements' by next to nothing, and Bi's in Bi₂Se₃ by over half.", "We haven't compared a gradient at Pb with measurement, so the known error doesn't cover it.", "The gradients are those of the magnetic state, whose order, uneven filling of the orbitals or slight distortion can give a site a gradient or an asymmetry that the structure's symmetry forbids. Where it makes a site's atoms differ, the largest is given. An NQR line leaves out the hyperfine field of that order, which would split it.", "The remaining notes are on the crystal's structure and ground state.", "In our tests on five chlorides and bromides, the gap in r²SCAN with a U was up to 1.5 eV too narrow.", "r²SCAN+U+rVV10 can choose the wrong magnetic order, or give one to a crystal that really has none."], "values": {"sites": {"Pb": {"Vzz_1e21_V_per_m2": 26.6, "asymmetry": 0.67}, "Fe": {"Vzz_1e21_V_per_m2": 5.09, "asymmetry": 0.75}, "Br": {"Vzz_1e21_V_per_m2": -19.6, "asymmetry": 0.38, "isotope": "79Br", "quadrupole_coupling_size_MHz": 146, "highest_NQR_line_MHz": 74.8}, "Cl1": {"Vzz_1e21_V_per_m2": 11.5, "asymmetry": 0.34, "Vzz_axis": "towards a neighbouring Fe", "isotope": "35Cl", "quadrupole_coupling_size_MHz": 22.8, "highest_NQR_line_MHz": 11.6}, "Cl2": {"Vzz_1e21_V_per_m2": 11.2, "asymmetry": 0.18, "Vzz_axis": "towards a neighbouring Fe", "isotope": "35Cl", "quadrupole_coupling_size_MHz": 22.2, "highest_NQR_line_MHz": 11.2}, "Cl3": {"Vzz_1e21_V_per_m2": 10.0, "asymmetry": 0.23, "Vzz_axis": "towards a neighbouring Fe", "isotope": "35Cl", "quadrupole_coupling_size_MHz": 19.8, "highest_NQR_line_MHz": 10.0}, "Cl4": {"Vzz_1e21_V_per_m2": 10.5, "asymmetry": 0.62, "Vzz_axis": "towards a neighbouring Fe", "isotope": "35Cl", "quadrupole_coupling_size_MHz": 20.7, "highest_NQR_line_MHz": 11.0}}}, "structure": {"cell": {"a": 6.98, "b": 7.887, "c": 8.059, "alpha": 74.55, "beta": 86.7, "gamma": 76.94}, "sites": [["Pb", "2i", 0.1662, 0.195, 0.3844], ["Fe", "2i", 0.44, 0.3229, 0.7856], ["Br", "2i", 0.0819, 0.9971, 0.7236], ["Cl", "2i", 0.1977, 0.5194, 0.6207], ["Cl", "2i", 0.2993, 0.1802, 0.013], ["Cl", "2i", 0.3151, 0.573, 0.1575], ["Cl", "2i", 0.4555, 0.8489, 0.4001]], "relaxed_in": "r²SCAN+U+rVV10 (U = 2.5 eV on Fe)", "starting_structure": "a calculated one from the Alexandria database"}, "ground_state": {"method": "r²SCAN+U+rVV10", "program": "dft", "energy_above_hull_meV_per_atom": 73, "magnetic_order": "antiferromagnetic"}, "notes_on_the_results": {"notes": ["By Löwdin's projections, Cl1's p orbital along the axis of Vzz holds 1.72 electrons, and the two across it 1.90 each on average; Cl2's p orbital along the axis of Vzz holds 1.72 electrons, and the two across it 1.90 each on average; Cl4's p orbital along the axis of Vzz holds 1.73 electrons, and the two across it 1.88 each on average. These counts move charge from anions to cations, so they compare only between sites with like neighbours, and to about 0.03 electron. In our tests an imbalance of under 0.2 electron followed the gradient poorly.", "The remaining notes are on the crystal's structure and ground state.", "The crystal's relaxation began in space group C2/m with 14 atoms in the primitive cell, and didn't keep that symmetry."]}, "run_times": {"this_property": ["r²SCAN+U+rVV10 single point with electric field gradients (28 atoms, 48 k-points, spin-polarised): 2.0 min on 16 vCPUs (Intel Xeon).", "r²SCAN+U+rVV10 single point (28 atoms, 48 k-points, spin-polarised): 2.2 min on 16 vCPUs (Intel Xeon).", "Together these used 68 vCPU-minutes."]}}